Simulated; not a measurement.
{"formula": "Pd6Zn5Sb", "space_group": "Cmmm", "property": "Bader charges", "method": {"name": "r²SCAN, with Bader's analysis of the density", "program": "our DFT code", "known_error": "In our tests on over 100 crystals, our DFT code's and VASP's mean charges of an element differed by 0.01 e in the median, and by about 0.3 e at most, in perchlorates, where our DFT code's match a calculation with all the electrons."}, "notes": ["A Bader charge is not an oxidation state: in a salt it's usually smaller, and in an alloy it also counts how the atoms share the space.", "Our own script averages the atoms' charges, and gives any maximum of the density on a bond between two like atoms of a non-metal or metalloid to those atoms.", "Electrons between the atoms, as in an electride, count as an atom's unless the density has a maximum there.", "The values leave out spin–orbit coupling."], "values": {"mean_charges_e": {"Pd": -0.45, "Zn": 0.48, "Sb": 0.31}, "mean_basin_volumes_Å3": {"Pd": 16.8, "Zn": 11.5, "Sb": 18.4}}, "structure": {"cell": {"a": 4.125, "b": 12.45, "c": 6.886}, "sites": [["Pd", "4k", 0, 0, 0.228], ["Pd", "8n", 0, 0.332, 0.2432], ["Zn", "2b", 0.5, 0, 0], ["Zn", "4i", 0, 0.1695, 0], ["Zn", "4j", 0, 0.1743, 0.5], ["Sb", "2c", 0.5, 0, 0.5]], "relaxed_in": "r²SCAN", "starting_structure": "a calculated one from the Alexandria database"}, "ground_state": {"method": "r²SCAN", "program": "our DFT code", "energy_above_hull_meV_per_atom": 64, "magnetic_order": "none"}, "notes_on_the_results": {"notes": ["The remaining notes are on the crystal's structure and ground state.", "The crystal's relaxation began in space group P2/m with 12 atoms in the primitive cell, and ended within 0.03 Å of the higher symmetry of space group Cmmm."]}, "run_times": {"this_property": ["Our DFT code, r²SCAN single point with Bader charges (12 atoms, 480 k-points): 61 s on 4 vCPUs (Intel Xeon)."]}}